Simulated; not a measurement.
{"formula": "Rb2PtTe2", "space_group": "Immm", "property": "Bader charges", "method": {"name": "r²SCAN+rVV10, with Bader's analysis of the density", "program": "our DFT code", "known_error": "In our tests on over 100 crystals, our DFT code's and VASP's mean charges of an element differed by 0.01 e in the median, and by about 0.3 e at most, in perchlorates, where our DFT code's match a calculation with all the electrons."}, "notes": ["A Bader charge is not an oxidation state: in a salt it's usually smaller, and in an alloy it also counts how the atoms share the space.", "Our own script averages the atoms' charges, and gives any maximum of the density on a bond between two like atoms of a non-metal or metalloid to those atoms.", "The values leave out spin–orbit coupling.", "The remaining notes are on the crystal's structure and ground state.", "Without spin–orbit coupling, a narrow gap in r²SCAN+rVV10 of a compound of Sb, Te, Hg or Tl can be too wide as well as too narrow."], "values": {"mean_charges_e": {"Rb": 0.77, "Pt": -0.52, "Te": -0.51}, "mean_basin_volumes_Å3": {"Rb": 29.2, "Pt": 28.9, "Te": 42.2}}, "structure": {"cell": {"a": 3.998, "b": 8.076, "c": 10.631}, "sites": [["Rb", "4i", 0, 0, 0.2976], ["Pt", "2b", 0, 0.5, 0.5], ["Te", "4g", 0, 0.216, 0]], "relaxed_in": "r²SCAN+rVV10", "starting_structure": "a calculated one from the Materials Project"}, "ground_state": {"method": "r²SCAN+rVV10", "program": "our DFT code", "energy_above_hull_meV_per_atom": 0, "magnetic_order": "none"}, "run_times": {"this_property": ["Our DFT code, r²SCAN+rVV10 single point with Bader charges (5 atoms, 288 k-points): 14 s on 4 vCPUs (AMD EPYC)."]}}